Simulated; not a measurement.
{"formula": "CrZn12", "space_group": "I4/mmm", "property": "optical response and colour of a metal", "method": {"name": "r²SCAN", "program": "dft", "known_error": "In our tests on 21 metals, its reflectance near 633 nm missed the measured one by 4 percentage points in the median, but by 19 to 28 in copper, TiN and AuAl₂, and in an earlier test by 38 in VN."}, "notes": ["The spectrum is that of independent particles, without local fields or spin–orbit coupling. The free electrons' damping isn't calculated, but taken as 0.1 eV. The transitions between bands are smeared by 0.1 eV, and their lifetimes, which would smooth peaks and dips, are left out.", "A reflectance is a flat surface's at normal incidence, and the colour is that of its mirror reflection in daylight. They and ε are means over polarisations. The film is free-standing and has that mean ε, and the sunlight is AM1.5G. The sphere is far smaller than the wavelength, and a value for a range is a mean over photon energy. The dip is the lowest clear local minimum from 390 to 750 nm, and its place is only rough.", "These are the figures of the magnetic order that is given, and can change much with that order. The plasma energy and colour can be far off if the moments are false.", "The lowest plasmon is taken as the first energy at which ε₁ rises through zero with an ε₂ under 2, or under 5 if that zero is sharp. The strongest peak of energy loss can lie far higher. Over 8 eV ε₁ often grazes zero, so the plasmon can be many eV wide, and another zero could have counted. Its energy hasn't been tested against measurement.", "The remaining notes are on the crystal's structure and ground state.", "r²SCAN puts the magnetic metals Cr, Fe and Co too low in energy beside many of their compounds, so one that has been made can seem unstable, most of all where that element is among its competing phases.", "r²SCAN can give a metal moments that are too large, or that the real one lacks, and can choose the wrong order."], "values": {"unscreened_plasma_energy_of_free_electrons_eV": 5.56, "least_unscreened_plasma_energy_over_polarisations_eV": 5.02, "polarisation_of_plasmon_and_onset": "along c", "lowest_plasmon_eV": 12.29, "interband_onset_eV": null, "reflectance_percent": {"450 nm": 73, "550 nm": 70, "633 nm": 67, "650 nm": 67}, "permittivity_at_633_nm": {"ε1": -8.4, "ε2": 37}, "dip_in_reflectance": {"wavelength_nm": 630, "reflectance_percent": 67}, "interband_ε2": {"0.5 eV": 103, "0.75 eV": 71, "1 eV": 62, "1.25 eV": 43, "1.5 eV": 40, "2 eV": 36, "3 eV": 18, "5 eV": 3.8}, "plasmonic_quality_−ε1/ε2_at_633_nm": 0.23, "colour_CIELAB": {"L*": 87, "a*": -1, "b*": -3, "C*": 3}, "sunlight_absorbed_by_an_opaque_piece_percent": 28, "daylight_through_a_10_nm_film_percent": 10, "width_of_hyperbolic_range_eV": 0.0, "absorption_of_a_small_sphere_in_water_um2_per_um3": {"400 to 700 nm": 7.7, "700 to 1350 nm": 3.0}, "mean_interband_ε2_from_800_to_2500_nm": 60}, "structure": {"cell": {"a": 8.636, "c": 5.065}, "sites": [["Cr", "2a", 0, 0, 0], ["Zn", "8f", 0.25, 0.25, 0.25], ["Zn", "8i", 0.349, 0, 0], ["Zn", "8j", 0.2859, 0.5, 0]], "relaxed_in": "r²SCAN", "starting_structure": "a guess, made by putting other elements into another crystal's structure, and relaxing or resizing it with learned potentials"}, "ground_state": {"method": "r²SCAN", "program": "dft", "energy_above_hull_meV_per_atom": 64, "magnetic_order": "ferromagnetic"}, "notes_on_the_results": {"notes": ["The free electrons' plasma energy is 5.56 eV (5.0 across c and 6.5 along c). The plasmon is given for light polarised along c, where the crystal conducts best. With the transitions between bands, the lowest plasmon lies at 12.29 eV, where that polarisation's ε₁ rises through zero and ε₂, with the free electrons' part, is 0.75.", "For light polarised along c, the ε₂ of the transitions between bands is already over 1 at 0.3 eV, the lowest energy that is looked at, so no onset is given. A clear window, in which it stays under 1 just above the plasmon, is looked for only where the plasmon lies under 5 eV.", "At 633 nm, depending on the polarisation, it reflects 68% across c and 66% along c, a contrast of 2 points.", "The absorption of a small sphere of it in water has no strong, clear peak between 0.5 and 5 eV, but rises to 65 μm² per μm³ by 5 eV. The sphere's plasmon needs ε₁ near −3.5 and a small ε₂."]}, "run_times": {"this_property": ["r²SCAN single point with independent-particle optics (13 atoms, 640 k-points, 320-point k-mesh for the optics, 147 bands, k·p interpolation between the k-points, spin-polarised): 70 s on 16 vCPUs (Intel Xeon)."]}}